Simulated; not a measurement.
{"formula": "BaNiPdAs2", "space_group": "I-4m2", "property": "orbital make-up of the electronic states", "method": {"name": "r²SCAN, with Löwdin's projections of the states", "program": "our DFT code", "known_error": "In our tests on 61 crystals, our DFT code and VASP agreed within 0.05 eV on a centre and 1 point on a share nine times in ten, but another choice of orbitals often changes a share by 10 to 60% of itself, and typically moves a centre by 0.1 eV, or by 0.3 for an early metal's d and 0.7 for a metal's p."}, "notes": ["Our DFT code projects the states on free atoms' orbitals, made orthogonal by Löwdin's method, and our own script averages over energy, so counts and shares are approximate.", "A shell's centre is the mean energy of the middle 80% of its filled states, over all its element's atoms, and its marks are the means around their 10% and 90% points. Its count includes its share of the bonds, so a formally empty shell has one too.", "Energies are from the Fermi level, and states are counted down to −12 eV, or −17 for Ba 5p, As 4s and As 4p. A shell may have gaps between its marks, so its centre is a mean and needn't be a level. Weight in a distant band can pull a mark far out, and the centre too.", "Densities of states are of both spins, and are converged to about 5%, except beside narrow peaks and in dips. Those at the Fermi level are averaged over about 0.1 eV, so beside a steep edge they take in its tail.", "The rest of the states lies in shells that aren't named, such as most elements' outer s, or in no orbital, as between the atoms. Most metals' empty p shells aren't projected on, so their neighbours' counts and shares take in part of that weight.", "The empty d shell of Ba is projected on for the shares, and not for the counts.", "The d shell of Ba is wide enough to take in part of the neighbours' states, so its weight at the Fermi level can be too high.", "These states are calculated without spin–orbit coupling, which would split Ba 5p."], "structure": {"cell": {"a": 4.264, "c": 11.798}, "sites": [["Ba", "2a", 0, 0, 0], ["Ni", "2c", 0, 0.5, 0.25], ["Pd", "2d", 0, 0.5, 0.75], ["As", "4e", 0, 0, 0.3498]], "relaxed_in": "r²SCAN", "starting_structure": "a calculated one from the Alexandria database"}, "values": {"filled_shells": {"Ba 5p": {"electrons_per_atom": 6.0, "centre_eV": -13.81, "lower_mark_eV": -14.1, "upper_mark_eV": -13.0}, "Ni 3d": {"electrons_per_atom": 8.9, "centre_eV": -1.81, "lower_mark_eV": -3.3, "upper_mark_eV": -0.6}, "Pd 4d": {"electrons_per_atom": 9.2, "centre_eV": -3.83, "lower_mark_eV": -5.3, "upper_mark_eV": -1.7}, "As 4s": {"electrons_per_atom": 1.7, "centre_eV": -11.42, "lower_mark_eV": -12.4, "upper_mark_eV": -6.7}, "As 4p": {"electrons_per_atom": 4.0, "centre_eV": -3.52, "lower_mark_eV": -5.4, "upper_mark_eV": -0.6}}, "states_at_the_fermi_level_per_eV_per_atom": 0.69, "mean_states_per_eV_per_atom_in_ranges_from_the_fermi_level": {"−1.5 to 0 eV": 0.77, "−0.3 to 0 eV": 0.73, "0 to 0.3 eV": 0.65, "0 to 1.5 eV": 0.46}, "shares_at_the_fermi_level_percent": {"As 4p": 36, "Ni 3d": 29, "Ba 5d": 16, "Pd 4d": 12, "As 4s": 2, "the rest": 5}, "states_at_the_fermi_level_per_eV_per_atom_of_its_element": {"Ba 5d": 0.54, "Ni 3d": 1.0, "Pd 4d": 0.42, "As 4s": 0.031, "As 4p": 0.62}}, "ground_state": {"method": "r²SCAN", "program": "our DFT code", "energy_above_hull_meV_per_atom": 57, "magnetic_order": "none"}, "notes_on_the_results": {"notes": ["Within 1.5 eV of the Fermi level the density of states, per eV and atom and averaged over about 0.1 eV, is highest (1.46) at the lower end of that range. Within 1.5 eV of the Fermi level it is lowest (0.23) at +1.40 eV."]}, "run_times": {"this_property": ["Our DFT code, r²SCAN single point with density of states, 2 runs (5 atoms, 9×9×9 k-mesh, 16×16×16 k-mesh for the density of states): 98 to 99 s each on 4 vCPUs (Intel Xeon).", "Of these, the runs added for the analysis of the shells (methods run: r²SCAN) used 6.5 vCPU-minutes.", "Of these, the runs added for the analysis of the Fermi level (methods run: r²SCAN) used 6.6 vCPU-minutes.", "A calculation may also rest on runs that weren't added for it."]}}